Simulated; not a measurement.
{"formula": "Ca2AgOsO6", "space_group": "R3", "property": "magnetic ordering temperature, exchange couplings and magnons", "method": {"name": "r²SCAN linear response, with a classical Monte Carlo", "program": "The DFT code and UppASD 6.0.2"}, "notes": ["These values belong to the calculated collinear order, which may well not be the real one, and another order would have others.", "The spins are turned slightly, with all the electrons free to relax, and the energy is mapped on E = −Σ J e·e over pairs of unit vectors, so a positive J favours parallel spins.", "The Curie–Weiss temperature is much rougher than an ordering temperature, and can have the wrong sign where couplings compete.", "A coupling's neighbours are the number of such pairs that an atom of its first site has, on average.", "The values leave out spin–orbit coupling.", "The remaining notes are on the crystal's structure and ground state.", "Without a U, r²SCAN can turn an insulating oxide or halide with moments into a metal.", "The magnetic orders were compared without spin–orbit coupling, which is strong on Os, and can change which is lowest.", "r²SCAN can give a metal moments that are too large, or that the real one lacks, and can choose the wrong order."], "caution": "Some of these results are doubtful; see the notes after them.", "structure": {"cell": {"a": 5.663, "c": 14.472}, "sites": [["Ag", "3a", 0, 0, 0], ["Ca", "3a", 0, 0, 0.2287], ["Ca", "3a", 0, 0, 0.7385], ["Os", "3a", 0, 0, 0.527], ["O", "9b", 0.0713, 0.3676, 0.1275], ["O", "9b", 0.0655, 0.6581, 0.2781]], "relaxed_in": "r²SCAN", "starting_structure": "a calculated one from the Alexandria database"}, "values": {"curie_temperature_K": 220, "mean_field_temperature_K": 293, "curie_weiss_temperature_K": 293, "model_keeps_the_order": true, "magnon_bandwidth_meV": 217, "spin_wave_stiffness_meV_Å2": 709, "exchange_stiffness_pJ_per_m": 2.1, "mean_spins_with_what_they_induce_μB": {"Os": 1.0}, "chief_couplings": [{"pair": "Os–Os", "distance_Å": 5.66, "neighbours": 6, "J_meV": 10.3}, {"pair": "Os–Os", "distance_Å": 5.83, "neighbours": 6, "J_meV": 2.7}, {"pair": "Os–Os", "distance_Å": 8.13, "neighbours": 6, "J_meV": 0.41}, {"pair": "Os–Os", "distance_Å": 9.81, "neighbours": 6, "J_meV": -0.48}]}, "ground_state": {"method": "r²SCAN", "program": "dft", "energy_above_hull_meV_per_atom": 14, "magnetic_order": "ferromagnetic"}, "notes_on_the_results": {"notes": ["An oxide or a halide without a gap is often a false metal, whose couplings can be far from the real crystal's.", "In this calculation it is a metal.", "All of one atom's couplings add up to: Os +75.7 meV. The model fades them out between 12 and 24 Å, and each sum is of the faded ones, though the chief couplings are given whole.", "In the model this order is stable against every small turn, so no spiral, canting or other order lies lower.", "Moments this small change their size as they turn, which the model leaves out, so the temperatures may be wrong by a factor of two or more.", "The magnons are from linear spin-wave theory without anisotropy. Their stiffness is the geometric mean of three principal values that run from 500 to 840 meV Å². The higher magnons would be broadened by the electrons' spin flips. The model holds these small moments at a fixed size, so its magnons may be far off.", "The response is on a k-mesh of 729 points, with a smearing of 0.1 eV. The DFT code warned that this smearing is too wide for a gap on that mesh, so the couplings may be far from those at 0 K.", "A metal's distant couplings converge slowly. In our test on 142 metals of up to 16 atoms, by the force theorem, a k-mesh 1.5 times as fine, with the couplings faded out by 36 Å, changed the mean-field temperature by a median 1%. It changed those stiffnesses and magnon speeds that we would give as values by a median 3%, and one in ten by over 14%, and it reversed the order's stability against small turns in 9 of the metals.", "The remaining notes are on the crystal's structure and ground state.", "The crystal's relaxation moved far from the starting structure.", "The Os ions lie on a symmetry axis and, by a rough count from the net moment, may have their d level partly filled. Uniform strains that split it led to no clearly lower state, but no run started from a Jahn–Teller distortion that alternates from ion to ion. So r²SCAN could have missed a gap that needs such a distortion, or an order of the orbitals or charges."]}, "run_times": {"this_property": ["r²SCAN single point with exchange couplings (10 atoms, 9×9×9 k-mesh, spin-polarised): 6.1 min on 8 vCPUs (Intel Xeon).", "UppASD, classical Heisenberg Monte Carlo temperature scan with the model's ground state and spin waves (1 spin and 211 couplings per cell, supercells of some thousands of spins): 2.6 min on 2 vCPUs (Intel Xeon).", "Together these used 54 vCPU-minutes."]}}